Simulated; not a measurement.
{"formula": "AgAl", "space_group": "P4/nmm", "property": "relaxed structure and formation energy", "method": {"name": "r²SCAN", "program": "dft", "known_error": "On alloys and other crystals with few anions or none in our tests, it missed measured formation enthalpies by 0.05 eV per atom and volumes by 1.5% on average. Its competing phases and elements may have used any of our builds. Put on one zero, their energies agreed within 0.13 meV per atom in nine of ten, but about one magnetic run in fifty ended in another state."}, "notes": ["A learned potential took the relaxation's first steps, and DFT finished it. No distortion of lower symmetry was looked for, except any that an order of spins or orbitals brings, so the crystal may be unstable against one.", "The hull is built from a list of measured and predicted phases of these elements, in the same method. Most of those were relaxed by a learned potential and then loosely by DFT, which in a few left the potential's cell as it was.", "In our tests the cohesive energies of 22 transition metals missed by 0.4 eV per atom on average, and a compound carries its elements' errors in proportion.", "The states at the Fermi level are averaged over about 0.1 eV.", "The formation energy is relative to fcc Ag and fcc Al."], "values": {"formation_energy_eV_per_atom": -0.026, "energy_above_hull_meV_per_atom": 17, "cohesive_energy_eV_per_atom": 3.26, "band_gap_eV": 0.0, "states_at_fermi_level_per_eV_per_atom": 0.24, "unenhanced_sommerfeld_coefficient_mJ_per_K2_per_mol_of_atoms": 0.57, "density_g_per_cm3": 6.79, "volume_Å3_per_atom": 16.48, "magnetic_order": "none", "dimensions_of_bonding": 3, "is_polar": false, "nearest_neighbours_Å": {"Ag–Al": 2.73}, "neighbours": {"Ag": "6 Al (1 at 2.73, 4 at 2.74 and 1 at 2.82 Å) and 4 Ag at 2.90 Å", "Al": "6 Ag (1 at 2.73, 4 at 2.74 and 1 at 2.82 Å) and 4 Al at 2.85 Å"}, "lowest_mixture_of_other_formulas": [{"formula": "Ag3Al", "space_group": "R3", "share_of_atoms": 0.667, "formation_energy_eV_per_atom": -0.064, "structure_is_from": "the Materials Project"}, {"formula": "Al", "share_of_atoms": 0.333}], "energy_above_that_mixture_meV_per_atom": 17}, "measured": ["Measured on AlAg (R-3m): volume 17.18 Å³/atom (diffraction)."], "structure": {"origin_choice": 2, "cell": {"a": 3.447, "c": 5.548}, "sites": [["Ag", "2c", 0.25, 0.25, 0.142], ["Al", "2c", 0.25, 0.25, 0.6339]], "relaxed_in": "r²SCAN", "before_relaxation": {"source": "a calculated one from the Alexandria database", "space_group": "P4/nmm", "origin_choice": 2, "cell": {"a": 3.51, "c": 5.543}, "sites": [["Ag", "2c", 0.25, 0.25, 0.144], ["Al", "2c", 0.25, 0.25, 0.6377]]}}, "notes_on_the_results": {"notes": ["Another structure of this formula, one from Alexandria in space group Pmmn, lies 17 meV per atom below the crystal. That structure has a formation energy of −0.043 eV per atom and 16.4 Å³ per atom, and is listed with 4 atoms in its primitive cell. On its own mesh of k-points, that structure's gap is zero in r²SCAN.", "Another structure of this formula, in space group R-3m, lies 1 meV per atom above the crystal, which counts as a tie, and has nearly the same volume.", "No lower state came from starting with parallel spins."]}, "run_times": {"relaxation_and_ground_state": ["The learned potential PET-MAD, first guess at the structure, which DFT may not use (4 atoms): 7 s on 4 vCPUs (AMD EPYC).", "r²SCAN single point, 4 runs (4 atoms): from 8 s (490 k-points, light settings) to 12 s (490 k-points, spin-polarised, light settings) on 4 vCPUs (Intel Xeon), summing to 40 s.", "r²SCAN relaxation (4 atoms, 576 k-points, 5 steps): 10 s on 4 vCPUs (Intel Xeon).", "r²SCAN relaxation (4 atoms, 3,136 k-points, 6 steps): 11 s on 16 vCPUs (Intel Xeon).", "r²SCAN single point with band energies (4 atoms, 640 k-points, bands at 288 k-points): 9 s on 4 vCPUs (Intel Xeon).", "Together these used 7.3 vCPU-minutes."]}}